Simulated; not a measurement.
{"formula": "CaYGa3O7", "space_group": "Cmm2", "property": "electric field gradients and quadrupole couplings", "method": {"name": "r²SCAN", "program": "dft", "known_error": "In our tests on 74 crystals, 83 quadrupole couplings of various elements lay typically 10% from the measured ones, and within 25% four times in five, though small ones can be far off."}, "notes": ["The gradients are for atoms at rest. Vzz is the tensor's principal value of largest size. A coupling is the size of eQVzz/h, for the isotope's tabulated quadrupole moment Q (Stone, IAEA, INDC(NDS)-0833, 2021). A site's number counts its element's sites in the structure's order.", "The remaining notes are on the crystal's structure and ground state.", "The gap in r²SCAN is typically 20 to 30% too narrow, by our tests."], "caution": "Some of these results are doubtful; see the notes after them.", "values": {"sites": {"Ca": {"Vzz_1e21_V_per_m2": -4.16, "asymmetry": 0.53, "isotope": "43Ca", "quadrupole_coupling_size_MHz": 4.1, "highest_NQR_line_MHz": 0.853}, "Y": {"Vzz_1e21_V_per_m2": -12.1, "asymmetry": 0.08}, "Ga1": {"Vzz_1e21_V_per_m2": 3.09, "asymmetry": 0.12, "Vzz_axis": "at 69° to its shortest bond (to O)", "isotope": "69Ga", "quadrupole_coupling_size_MHz": 12.8, "highest_NQR_line_MHz": 6.4}, "Ga2": {"Vzz_1e21_V_per_m2": -7.2, "asymmetry": 0.45, "Vzz_axis": "along c (towards a neighbouring O)", "isotope": "69Ga", "quadrupole_coupling_size_MHz": 29.8, "highest_NQR_line_MHz": 15.4}, "Ga3": {"Vzz_1e21_V_per_m2": -7.34, "asymmetry": 0.44, "Vzz_axis": "towards a neighbouring O", "isotope": "69Ga", "quadrupole_coupling_size_MHz": 30.4, "highest_NQR_line_MHz": 15.6}, "O1": {"Vzz_1e21_V_per_m2": 4.44, "asymmetry": 0.84, "isotope": "17O", "quadrupole_coupling_size_MHz": 2.75, "highest_NQR_line_MHz": 0.746}, "O2": {"Vzz_1e21_V_per_m2": -2.93, "asymmetry": 0.54, "isotope": "17O", "quadrupole_coupling_size_MHz": 1.81, "highest_NQR_line_MHz": 0.518}, "O3": {"Vzz_1e21_V_per_m2": 6.23, "asymmetry": 0.42, "isotope": "17O", "quadrupole_coupling_size_MHz": 3.86, "highest_NQR_line_MHz": 1.12}, "O4": {"Vzz_1e21_V_per_m2": 6.59, "asymmetry": 0.03, "isotope": "17O", "quadrupole_coupling_size_MHz": 4.08, "highest_NQR_line_MHz": 1.22}, "O5": {"Vzz_1e21_V_per_m2": -4.41, "asymmetry": 0.4, "isotope": "17O", "quadrupole_coupling_size_MHz": 2.73, "highest_NQR_line_MHz": 0.794}, "O6": {"Vzz_1e21_V_per_m2": -4.63, "asymmetry": 0.45, "isotope": "17O", "quadrupole_coupling_size_MHz": 2.87, "highest_NQR_line_MHz": 0.83}}}, "structure": {"cell": {"a": 11.045, "b": 11.114, "c": 5.171}, "sites": [["Ca", "4e", 0, 0.1597, 0], ["Y", "4d", 0.34, 0, 0.0342], ["Ga", "4c", 0.25, 0.25, 0.5185], ["Ga", "4d", 0.1468, 0, 0.4797], ["Ga", "4e", 0, 0.3559, 0.5549], ["O", "2a", 0, 0, 0.3177], ["O", "2b", 0, 0.5, 0.7343], ["O", "4d", 0.1522, 0, 0.8262], ["O", "4e", 0, 0.3708, 0.2077], ["O", "8f", 0.1248, 0.2853, 0.734], ["O", "8f", 0.2253, 0.1222, 0.3011]], "relaxed_in": "r²SCAN", "starting_structure": "a calculated one from the Materials Project"}, "ground_state": {"method": "r²SCAN", "program": "dft", "energy_above_hull_meV_per_atom": 57, "magnetic_order": "none"}, "notes_on_the_results": {"notes": ["By Löwdin's projections, Ga1's p orbital along the axis of Vzz holds 0.43 electrons, and the two across it 0.44 each on average; Ga2's p orbital along the axis of Vzz holds 0.47 electrons, and the two across it 0.44 each on average; Ga3's p orbital along the axis of Vzz holds 0.47 electrons, and the two across it 0.43 each on average. These counts move charge from anions to cations, so they compare only between sites with like neighbours, and to about 0.03 electron. In our tests an imbalance of under 0.2 electron followed the gradient poorly.", "Where the asymmetry is near 1, Vzz's sign and axis say little."]}, "run_times": {"this_property": ["r²SCAN single point with electric field gradients (24 atoms, 128 k-points): 13 s on 16 vCPUs (AMD EPYC).", "r²SCAN single point (24 atoms, 128 k-points): 21 s on 16 vCPUs (AMD EPYC).", "Together these used 9.1 vCPU-minutes."]}}